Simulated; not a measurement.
{"formula": "RbHfF5", "space_group": "Cmce", "property": "point defect", "of": {"defect": "Nb on Hf's site"}, "method": {"name": "HSE06 supercell at one k-point, with the atoms held where r²SCAN left them after a search in PBEsol, and corrected for its size", "program": "VASP 6.6.1, with our DFT code for the band gap and the permittivities, and pydefect 0.10.1 for the correction"}, "notes": ["Charges from +1 to −1 were calculated, in a supercell of 84 atoms whose images lie 11.1 Å apart. There, at one mean-value k-point, away from Γ, VASP relaxed 13 defect structures with PBEsol, and then, with r²SCAN, the best at each charge that the defect held. A relaxation stops, often at its first step in the second functional, once it is predicted to gain under 4 meV more in the first or 8 meV in the second, and that gain is counted. One that runs out of steps may have up to 50 meV left. The size correction (after Kumagai and Oba) uses a static permittivity of 6.3 to 9.2 by axis.", "Where Nb has a partly filled d or f shell, its levels are less sure, since its structures and spins come from semilocal functionals, and a hybrid too can misplace such a shell.", "Each charge's spin was chosen at a k-point that splits degenerate levels, and in PBEsol unless another came close there, so a higher one may be the true one. Only the nearest neighbours are listed, so longer bonds may be left out.", "The remaining notes are on the crystal's structure and ground state.", "The gap of a halide in r²SCAN is typically 25 to 35% too narrow, by our tests."], "caution": "Some of these results are doubtful; see the notes after them.", "values": {"host_band_gap_eV": 9.11, "stable_charges": [1, 0, -1], "transition_levels": [{"charges": "+1/0", "above_valence_band_eV": 5.07, "below_conduction_band_eV": 4.05}, {"charges": "0/-1", "above_valence_band_eV": 7.01, "below_conduction_band_eV": 2.1}]}, "structure": {"cell": {"a": 13.326, "b": 7.921, "c": 7.917}, "sites": [["Rb", "8d", 0.2033, 0, 0], ["Hf", "8f", 0, 0.1621, 0.3385], ["F", "8d", 0.4121, 0, 0], ["F", "8f", 0, 0.063, 0.7907], ["F", "8f", 0, 0.2096, 0.0643], ["F", "16g", 0.1443, 0.2142, 0.2895]], "relaxed_in": "r²SCAN", "starting_structure": "a measured one from the Crystallography Open Database"}, "ground_state": {"method": "r²SCAN", "program": "our DFT code", "energy_above_hull_meV_per_atom": 0, "magnetic_order": "none"}, "notes_on_the_results": {"notes": ["VASP then ran HSE06 on three of the defect's structures and on the perfect cell, with the atoms held. Those are the states that were stable in r²SCAN or might become so, with any other spin that lay lowest in PBEsol but that neither of the two could hold, and the hybrid hasn't tested any other charge. The valence-band top is the perfect cell's highest level, moved by r²SCAN's step from its k-point to the true top, and the gap of 9.1 eV is HSE06's by our DFT code. These values leave out spin–orbit coupling, which narrows the ground state's gap by 0.03 eV.", "As the Fermi level rises through the gap, the defect's charge goes from +1 to 0, then −1. (+1/0) lies 5.07 eV above the valence-band top and 4.05 eV below the conduction-band bottom. (0/−1) lies 7.01 eV above the valence-band top and 2.10 eV below the conduction-band bottom.", "Counting from the valence-band top, the study from r²SCAN's energies, in the same gap, has (+1/0) at 5.26 eV; (0/−1) at 7.07 eV.", "At a charge of +1, it has 8 F at 1.95 to 2.15 Å, where Hf had 8 F at 2.00 to 2.21 Å. At a charge of 0, with one unpaired electron and 92% of the atoms' spin on one Nb, it has 8 F at 2.02 to 2.19 Å, where Hf had 8 F at 2.00 to 2.21 Å. At a charge of −1, with two unpaired electrons and 95% of the atoms' spin on one Nb, it has 7 F at 2.09 to 2.36 Å, where Hf had 8 F at 2.00 to 2.21 Å (of which 1 F is now 2.60 Å away).", "HSE06 often makes so wide a gap too narrow, by a few tenths of an eV or, in the widest, by over 2 eV, so levels may lie further from one edge or both than is given, and one just inside the true gap may be missed.", "The remaining notes are on the crystal's structure and ground state.", "The crystal's relaxation began in space group P2_1/c with 28 atoms in the primitive cell, and ended within 0.03 Å of the higher symmetry of space group Cmce."], "on_the_method": {"known_error": "Twenty donors' levels were 0.13 eV from measured ones on average, but the eight deeper than 0.1 eV were 0.3 off and the worst 1.2."}}, "run_times": {"this_property": ["Our DFT code, r²SCAN single point (28 atoms, 3×3×3 k-mesh): 22 s on 4 vCPUs (Intel Xeon).", "Our DFT code, r²SCAN single point (28 atoms, 90 k-points): 8 s on 16 vCPUs (AMD EPYC).", "Our DFT code, HSE06 single point with band energies (28 atoms, 20 k-points, bands at 3 k-points): 3.7 min on 16 vCPUs (AMD EPYC).", "Our DFT code, r²SCAN single point with band energies (28 atoms, 48 k-points, bands at 4 k-points): 14 s on 16 vCPUs (Intel Xeon).", "Our DFT code, r²SCAN DFPT Γ-point phonons, permittivity and Born charges with their ground state (28 atoms, 3×3×3 k-mesh, further k-points of its own for the field's response): 77 s on 16 vCPUs (AMD EPYC).", "pydefect, finite-size charge corrections, 14 runs: 2 to 5 s each on 4 vCPUs, summing to 44 s.", "Its runs, timed or not, include those on the perfect crystal, and the semilocal search for the defect's structures."]}}